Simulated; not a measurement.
{"formula": "Ba3LaTi4O12", "space_group": "P4/mmm", "property": "band gap", "method": {"name": "HSE06, without phonons or spin–orbit coupling", "program": "dft", "known_error": "In our tests HSE06 left no gap in two magnets that are measured to have one of about 1 eV or more."}, "notes": ["The calculation keeps the crystal's symmetry, so it could miss a gap that needs orbitals or charges to order, or atoms to pair.", "The remaining notes are on the crystal's structure and ground state.", "r²SCAN+U can choose the wrong magnetic order, or give one to a crystal that really has none."], "caution": "The crystal's structure or ground state is in some doubt; see the notes after the results.", "structure": {"cell": {"a": 5.64, "c": 7.946}, "sites": [["Ba", "1a", 0, 0, 0], ["Ba", "1b", 0, 0, 0.5], ["Ba", "1c", 0.5, 0.5, 0], ["La", "1d", 0.5, 0.5, 0.5], ["Ti", "4i", 0, 0.5, 0.2516], ["O", "2e", 0, 0.5, 0.5], ["O", "2f", 0, 0.5, 0], ["O", "8r", 0.2555, 0.2555, 0.259]], "relaxed_in": "r²SCAN+U (U = 1.4 eV on Ti)", "starting_structure": "a guess, made by putting other elements into another crystal's structure, and relaxing or resizing it with learned potentials"}, "values": {"band_gap_eV": 0.0, "sizes_of_the_largest_moments_within_atomic_spheres_μB": {"Ti": 0.18}}, "ground_state": {"method": "r²SCAN+U", "program": "dft", "energy_above_hull_meV_per_atom": 2, "band_gap_eV": 0.0, "magnetic_order": "ferromagnetic"}, "notes_on_the_results": {"notes": ["It isn't counted as a half-metal in HSE06: the minority spin has a gap of 3.88 eV, but the Fermi level lies at or beyond its upper edge.", "The remaining notes are on the crystal's structure and ground state.", "The ground state's Fermi level lies about 0.5 eV above a gap of about 2.4 eV, with 1 electron between them for every 20 atoms.", "The crystal comes out as a metal with its U, which suits insulators: a U favours moments, and an order of charges or orbitals that would open a gap can be missed."]}, "run_times": {"this_property": ["HSE06 single point with band energies, 2 runs (20 atoms, 64 k-points, bands at 6 k-points, spin-polarised): 69 s to 2.3 min each on 16 vCPUs (AMD EPYC).", "PBEsol+U single point, 2 runs (20 atoms, 18 k-points, spin-polarised): 12 to 15 s each on 4 vCPUs (AMD EPYC).", "PBEsol+U search for the lowest filling of the orbitals (20 atoms, 18 k-points, spin-polarised, light settings): 27 s on 4 vCPUs (AMD EPYC).", "Together these used 59 vCPU-minutes."]}}